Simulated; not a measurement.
{"formula": "PtO2", "space_group": "Pnnm", "property": "effective masses", "method": {"name": "r²SCAN without spin–orbit coupling or phonons, as the bare bands' conductivity masses, averaged over each edge's carriers at 300 K", "program": "The DFT code and BoltzTraP2 26.3.1"}, "notes": ["A carrier's mass is the harmonic mean over directions.", "The distance to the next band is the least at one k-point, among the states within 0.1 eV of the edge.", "Coordinates of k are in the reciprocal axes of the conventional cell.", "The remaining notes are on the crystal's structure and ground state.", "The measured crystal that matches it was made under high pressure, and may be only metastable at normal pressure."], "caution": "Some of these results are doubtful; see the notes after them.", "values": {"electron_mass_mₑ": 1.9, "electron_masses_by_direction_mₑ": {"along a": 1.4, "along c": 2.1, "along b": 2.8}, "electron_density_of_states_mass_mₑ": 6.9, "effective_density_of_conduction_states_at_300_K_per_cm3": 4.5e+20, "conduction_bottom_at": "near k = (0.41, 0, 0.4)", "distance_to_the_next_conduction_band_eV": 0.0, "hole_mass_mₑ": 1.2, "hole_masses_by_direction_mₑ": {"along b": 0.69, "along a": 1.4, "along c": 2.6}, "hole_density_of_states_mass_mₑ": 4.1, "effective_density_of_valence_states_at_300_K_per_cm3": 2.1e+20, "valence_top_at": "near k = (0, 0.25, 0)", "distance_to_the_next_valence_band_eV": 0.0}, "structure": {"cell": {"a": 4.53, "b": 4.51, "c": 3.147}, "sites": [["Pt", "2a", 0, 0, 0], ["O", "4g", 0.2621, 0.3578, 0]], "relaxed_in": "r²SCAN", "starting_structure": "a measured one from the Crystallography Open Database"}, "ground_state": {"method": "r²SCAN", "program": "dft", "energy_above_hull_meV_per_atom": 0, "magnetic_order": "none"}, "notes_on_the_results": {"notes": ["HSE06 puts the conduction bottom near k = (0.45, 0.08, 0.45), so the electrons' masses may differ from these.", "The gap of these bands, 0.83 eV, is well under HSE06's with spin–orbit coupling, 2.05, so their edges may be other states than the real ones, or have other shapes.", "The remaining notes are on the crystal's structure and ground state.", "In our tests on compounds of Rh, Ir, Pd, Pt or Au with oxygen or a halogen, so narrow a gap in r²SCAN was typically 45 to 65% narrower than HSE06's, which may itself be too wide."], "on_the_method": {"known_error": "These bands' gap is far from HSE06's, which our tests don't cover, and a light band's mass can then be off by a factor of two or more."}}, "run_times": {"this_property": ["r²SCAN single point with band energies, 6 runs (6 atoms, 350 k-points): from 5 s (bands at 144 k-points) to 9 s (bands at 320 k-points) on 4 vCPUs (AMD EPYC), summing to 45 s.", "BoltzTraP2, band interpolation and Boltzmann transport (6 atoms, 5 bands, 634 irreducible k-points): 10 s on 4 vCPUs (AMD EPYC).", "Together these used 3.7 vCPU-minutes."]}}